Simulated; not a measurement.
{"formula": "Ca4Bi2O", "space_group": "I4/mmm", "property": "point defect", "of": {"defect": "C on Bi's site"}, "method": {"name": "r²SCAN+rVV10 supercell at one k-point, searched from several starting structures in PBEsol, corrected for its size, and set against HSE06's band edges", "program": "VASP 6.6.1, with our DFT code for the band edges and the permittivity, and pydefect 0.10.1 for the correction", "known_error": "Twenty-four acceptors' levels were 0.26 eV from measured ones on average, and mostly too deep; formation energies were 0.5 eV off for Schottky and Frenkel pairs, nearly all in halides, and a like calculation of neutral oxygen vacancies was 0.8 eV off."}, "notes": ["Charges from +1 to −1 were calculated, in a supercell of 49 atoms whose images lie 10.5 Å apart. There, at one mean-value k-point, away from Γ, VASP relaxed eight defect structures with PBEsol, and then, with r²SCAN+rVV10, the best at each charge that the defect held. A relaxation stops, often at its first step in the second functional, once it is predicted to gain under 4 meV more in the first or 8 meV in the second, and that gain is counted. One that runs out of steps may have up to 50 meV left. The size correction (after Kumagai and Oba) uses a static permittivity of 18 to 44 by axis.", "O₂ is taken as no richer than at 1000 K and 1 bar, and all else is at 0 K.", "Only the nearest neighbours are listed, so longer bonds may be left out.", "The remaining notes are on the crystal's structure and ground state.", "Without spin–orbit coupling, the gap in r²SCAN+rVV10 of a compound of Pb, Bi or Po can be far wider than the real one, as it is in PbTe and Bi₂Te₃.", "With spin–orbit coupling a gap in r²SCAN+rVV10 is usually too narrow, so it needn't be nearer the real one than the gap without."], "caution": "Some of these results are doubtful; see the notes after them.", "structure": {"cell": {"a": 4.715, "c": 16.432}, "sites": [["Ca", "4c", 0, 0.5, 0], ["Ca", "4e", 0, 0, 0.1632], ["Bi", "4e", 0, 0, 0.3594], ["O", "2a", 0, 0, 0]], "relaxed_in": "r²SCAN+rVV10", "starting_structure": "a calculated one from the Materials Project"}, "values": {"host_band_gap_eV": 1.43, "stable_charges": [0, -1], "transition_levels": [{"charges": "0/-1", "above_valence_band_eV": 0.01, "below_conduction_band_eV": 1.42, "kind": "shallow acceptor"}], "formation_energy_with_fermi_level_at_valence_band_top_eV": {"0": 3.0, "-1": 3.01}, "formation_energy_with_fermi_level_in_mid_gap_eV": 2.3, "growth_for_these_energies": {"favours_the_defect": "most", "chemical_potentials_from_elements_at_0_K_eV": {"C": -0.49, "Bi": -2.87}, "in_equilibrium_with": ["elemental Ca", "solid CaO from the Materials Project", "solid Ca₂C₃ from our own calculations"]}}, "ground_state": {"method": "r²SCAN+rVV10", "program": "our DFT code", "energy_above_hull_meV_per_atom": 0, "magnetic_order": "none"}, "notes_on_the_results": {"notes": ["Aligned by the mean electrostatic potential, HSE06's valence-band top lies 0.15 eV below r²SCAN+rVV10's, and its conduction-band bottom 0.16 eV above r²SCAN+rVV10's, whose gap is 1.11 eV with the supercell's settings. These values leave out spin–orbit coupling, which narrows the ground state's gap by 0.52 eV. Unless it is said below, a deep level stays put while those edges move, so its depth changes by that edge's shift.", "The level (0/−1) is shallow: no deeper state of its hole was found by a search that began in PBEsol, and a hydrogen-like model with a calculated band mass of 0.34 free-electron masses binds it by under 0.01 eV.", "At a charge of −1, it has 9 Ca at 2.58 to 3.54 Å, where Bi had 9 Ca at 3.22 to 3.35 Å, and lies 0.5 Å off the site, and one Ca atom has moved 1.2 Å towards the defect's site.", "With the Fermi level at the valence-band top, the formation energy is 5.46 eV at a charge of +1. By these runs that charge is never stable, and in a larger cell the defect may not keep it."]}, "run_times": {"this_property": ["Our DFT code, r²SCAN single point, 2 runs (7 atoms): 5 s (75 k-points) and 6 s (243 k-points) on 4 vCPUs (AMD EPYC).", "Our DFT code, r²SCAN single point with band energies, 4 runs (7 atoms): from 5 s (75 k-points, bands at 12 k-points) to 8 s (75 k-points, bands at 39 k-points) on 4 vCPUs (AMD EPYC), summing to 25 s.", "Our DFT code, HSE06 single point with band energies (7 atoms, 147 k-points, bands at 3 k-points): 61 s on 16 vCPUs (AMD EPYC).", "Our DFT code, r²SCAN DFPT Γ-point phonons, permittivity and Born charges with their ground state (7 atoms, 147 k-points, 1,176-point k-mesh for the density and further k-points of its own for the field's response): 82 s on 16 vCPUs (AMD EPYC).", "Our DFT code, r²SCAN DFPT Γ-point phonons with their ground state (7 atoms, 512 k-points): 41 s on 16 vCPUs (AMD EPYC).", "pydefect, finite-size charge corrections, 9 runs: 2 to 3 s each on 4 vCPUs, summing to 22 s.", "Its runs, timed or not, include those on the perfect crystal, and any on an element, but not those behind its hull of competing phases."]}}